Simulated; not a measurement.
{"material": "amorphous GaNdO₃ on InGaAs₂", "family": "amorphous insulators on silicon, germanium and other cubic channels", "design": {"channel": "InGaAs2", "host": "Ga", "guest": "Nd", "share": 0.5, "nitrogen": 0}, "what": "one periodic stack of amorphous GaNdO₃ and InGaAs₂(001), with two interfaces", "formula": "Ga53In24Nd29As40O99", "method": "A stack is periodic, with two abrupt interfaces on InGaAs₂(001), and has no native oxide, interlayer, hydrogen or fixed charge. Both of the channel's faces end in Ga and In. The insulator has just enough extra anions to take the electrons of the faces' cut bonds. The channel is an unstrained, ordered cell of eight atoms, and not a random alloy. The insulator was melted and quenched between the faces by the learned potential PET-MAD, with every mass set to 25 u, under restraints that keep the channel whole, its back bonds free of anions, the anions apart and the film unpolarised. Then r²SCAN relaxed it for up to about eight steps at one k-point, with the channel's inner planes held, and lined up the two sides by the potentials at their atoms. The insulator's edges are medians over 6 cells of the glass alone, which PET-MAD quenched and r²SCAN relaxed. They are from PBE0 with 1/ε∞ of exact exchange, in one snapshot of PET-MAD's zero-point and 300 K vibrations. The channel's edges are HSE06's at r²SCAN's lattice, with the valence edge raised as spin–orbit coupling raises r²SCAN's. The code is our DFT code, but for the channel's lattice and spin–orbit shift and the glass's ε∞, which are VASP's.", "check_against_measurements": {"summary": "This method failed its check, against internal photoemission from one group on 12 channels and photoemission from seven groups on silicon. Between channels, a change in the insulator's conduction edge over the channel's valence edge was 0.68 eV off (root mean square), where 0.5 was allowed and predicting no change gives 0.70. A change of insulator was 0.69 eV off for electrons, against 0.64, and 0.87 for holes, against 0.92. Without silica, both were about twice as far off as predicting no change. Against internal photoemission, the conduction edges of insulators other than silica lay 0.5 eV too low on silicon, on average, and 0.5 eV too high on germanium. Barriers for holes were 0.7 eV too high on average, and Al₂O₃'s and HfO₂'s on silicon 0.9 to 2.3 eV too high. Nine of the alloy channels weren't compared, SiGe among them. The channel's gap, which the barrier for electrons subtracts, is unchecked, as are the density, the permittivity and the bonds.", "properties": {}}, "known_limit": "Where our DFT code holds a lanthanide's 4f shell in the core, it uses pslibrary's PAW files with an added f projector. That projector was set by agreement with VASP, so a repeat in VASP isn't wholly independent.", "caveats": ["The potential feels no long-range field, and it sets where the ions near the interface end up, and so the interface's dipole. Melting eight pairs again in r²SCAN moved their mean barriers by up to 0.7 eV, and the standard errors leave that out.", "A stack has a gap if r²SCAN gives it over 0.3 eV at its one k-point. The others are averaged in, and the mean is unsound if they are the majority.", "The learned potential treated Nd as La. DFT has Nd with its 4f shell in the core, so the edges leave out any 4f levels.", "By our own rule, a cell is partly crystallised if its cations' strongest Bragg peak is over half a perfect crystal's. Glassy ones have 0.15 to 0.4 of it, and some lie between.", "The hybrid's gaps of these glasses can miss those of real films by about 2 eV either way. Silica's is 9.9 eV against a measured 8.9 (Afanas'ev and Stesmans, 2000)."], "this_stack": {"electron_barrier_ev": 2.146, "hole_barrier_ev": 2.497, "r2scan_gap_at_one_k_point_ev": 1.494}, "mean_of_all_stacks": {"electron_barrier_ev": 2.08, "hole_barrier_ev": 2.563, "percent_with_a_gap": 100.0}, "partly_crystallised": false, "strongest_bragg_peak_of_the_cations": 0.14, "mean_atom_of_the_channel_faces": {"bonds_to_insulator_anions": 2.125, "bonds_to_insulator_cations": 0.125, "bonds_along_the_face": 0.0, "share_with_under_four_bonds": 0.062}, "largest_force_left_ev_angstrom": 0.056, "quench_ps": 13.8, "structure_from_learned_potential": {"lattice_angstrom": [[11.782, 0.0, 0.0], [0.0, 11.782, 0.0], [0.0, 0.0, 33.969]], "sites_fractional": [["Ga", 0.0032, 0.0053, 0.4355], ["In", 0.2288, 0.1964, 0.4468], ["Ga", 0.0355, 0.5079, 0.4299], ["In", 0.2354, 0.7403, 0.4366], ["Ga", 0.5285, 0.0107, 0.4314], ["In", 0.7197, 0.2159, 0.4214], ["Ga", 0.4738, 0.5161, 0.4367], ["In", 0.7238, 0.6755, 0.4269], ["As", 0.1281, 0.3526, 0.3939], ["As", 0.3849, 0.1224, 0.395], ["As", 0.1132, 0.8751, 0.3919], ["As", 0.3759, 0.6332, 0.3891], ["As", 0.5972, 0.3775, 0.3932], ["As", 0.8926, 0.125, 0.3889], ["As", 0.6242, 0.8578, 0.3913], ["As", 0.8964, 0.6093, 0.3864], ["Ga", 0.0046, 0.2545, 0.3466], ["In", 0.2506, 0.998, 0.3481], ["Ga", 0.0001, 0.7527, 0.3463], ["In", 0.2458, 0.4938, 0.3483], ["Ga", 0.4947, 0.2489, 0.3473], ["In", 0.7506, 0.9943, 0.3473], ["Ga", 0.4992, 0.7495, 0.3464], ["In", 0.7436, 0.49, 0.3464], ["As", 0.1151, 0.125, 0.3035], ["As", 0.385, 0.375, 0.3035], ["As", 0.1151, 0.625, 0.3035], ["As", 0.385, 0.875, 0.3035], ["As", 0.6151, 0.125, 0.3035], ["As", 0.885, 0.375, 0.3035], ["As", 0.6151, 0.625, 0.3035], ["As", 0.885, 0.875, 0.3035], ["Ga", 0.0, 0.0, 0.2601], ["In", 0.25, 0.25, 0.2601], ["Ga", 0.0, 0.5, 0.2601], ["In", 0.25, 0.75, 0.2601], ["Ga", 0.5, 0.0, 0.2601], ["In", 0.75, 0.25, 0.2601], ["Ga", 0.5, 0.5, 0.2601], ["In", 0.75, 0.75, 0.2601], ["As", 0.1151, 0.375, 0.2168], ["As", 0.385, 0.125, 0.2168], ["As", 0.1151, 0.875, 0.2168], ["As", 0.385, 0.625, 0.2168], ["As", 0.6151, 0.375, 0.2168], ["As", 0.885, 0.125, 0.2168], ["As", 0.6151, 0.875, 0.2168], ["As", 0.885, 0.625, 0.2168], ["Ga", 0.0, 0.25, 0.1734], ["In", 0.25, 0.0, 0.1734], ["Ga", 0.0, 0.75, 0.1734], ["In", 0.25, 0.5, 0.1734], ["Ga", 0.5, 0.25, 0.1734], ["In", 0.75, 0.0, 0.1734], ["Ga", 0.5, 0.75, 0.1734], ["In", 0.75, 0.5, 0.1734], ["As", 0.1151, 0.125, 0.1301], ["As", 0.385, 0.375, 0.1301], ["As", 0.1151, 0.625, 0.1301], ["As", 0.385, 0.875, 0.1301], ["As", 0.6151, 0.125, 0.1301], ["As", 0.885, 0.375, 0.1301], ["As", 0.6151, 0.625, 0.1301], ["As", 0.885, 0.875, 0.1301], ["Ga", 0.0012, 0.0023, 0.0878], ["In", 0.252, 0.2479, 0.0827], ["Ga", 0.008, 0.494, 0.0862], ["In", 0.2572, 0.7412, 0.086], ["Ga", 0.4965, 0.008, 0.0886], ["In", 0.7487, 0.2527, 0.0848], ["Ga", 0.4957, 0.5023, 0.0864], ["In", 0.7565, 0.7452, 0.0882], ["As", 0.1219, 0.3847, 0.0384], ["As", 0.3818, 0.1053, 0.0406], ["As", 0.1193, 0.872, 0.0459], ["As", 0.3849, 0.6201, 0.0372], ["As", 0.6048, 0.3778, 0.0415], ["As", 0.896, 0.1308, 0.043], ["As", 0.6299, 0.89, 0.0494], ["As", 0.8924, 0.6241, 0.0426], ["Ga", 0.0158, 0.2405, 0.9951], ["In", 0.2187, 0.9846, 0.9909], ["Ga", 0.006, 0.7581, 0.0009], ["In", 0.2887, 0.4596, 0.9843], ["Ga", 0.4939, 0.2368, 0.9992], ["In", 0.7916, 0.973, 0.0051], ["Ga", 0.5153, 0.7685, 0.0101], ["In", 0.7193, 0.5382, 0.0064], ["O", 0.4912, 0.6751, 0.6438], ["O", 0.9503, 0.0608, 0.823], ["Ga", 0.0589, 0.2381, 0.583], ["O", 0.1921, 0.7314, 0.7769], ["O", 0.3746, 0.3015, 0.9707], ["Ga", 0.4439, 0.9725, 0.9354], ["Nd", 0.2535, 0.5412, 0.7453], ["Ga", 0.6814, 0.1223, 0.9286], ["O", 0.7141, 0.5926, 0.675], ["O", 0.5434, 0.6894, 0.9011], ["Nd", 0.1063, 0.7494, 0.6518], ["Ga", 0.6535, 0.6881, 0.7151], ["Ga", 0.6406, 0.0164, 0.6473], ["Ga", 0.9792, 0.8729, 0.5166], ["Ga", 0.9298, 0.6352, 0.4934], ["O", 0.4658, 0.9857, 0.8161], ["O", 0.7482, 0.5392, 0.9443], ["Nd", 0.87, 0.4956, 0.7171], ["O", 0.2638, 0.8442, 0.6273], ["O", 0.2001, 0.1704, 0.5695], ["Ga", 0.8738, 0.7307, 0.8774], ["O", 0.7418, 0.9042, 0.6309], ["Nd", 0.9439, 0.2213, 0.8775], ["O", 0.1398, 0.1482, 0.9822], ["Nd", 0.5893, 0.975, 0.7542], ["O", 0.0512, 0.3969, 0.8813], ["Nd", 0.8764, 0.0259, 0.5915], ["Ga", 0.2381, 0.6878, 0.827], ["O", 0.9963, 0.9224, 0.6376], ["O", 0.9317, 0.295, 0.9531], ["Ga", 0.0624, 0.4917, 0.6108], ["O", 0.4437, 0.8538, 0.9713], ["O", 0.2162, 0.9455, 0.8156], ["O", 0.156, 0.6155, 0.5972], ["Nd", 0.1902, 0.2793, 0.6905], ["O", 0.8427, 0.905, 0.542], ["Nd", 0.3272, 0.0503, 0.6108], ["Nd", 0.4965, 0.3644, 0.7184], ["Ga", 0.0444, 0.2742, 0.7672], ["O", 0.0321, 0.5597, 0.7527], ["O", 0.3278, 0.4273, 0.6937], ["Nd", 0.3835, 0.2739, 0.5356], ["O", 0.9891, 0.1434, 0.5467], ["Nd", 0.5817, 0.8593, 0.861], ["O", 0.7186, 0.136, 0.6212], ["O", 0.92, 0.8725, 0.9766], ["Nd", 0.2344, 0.7717, 0.5568], ["Nd", 0.5207, 0.159, 0.8446], ["Ga", 0.0436, 0.7142, 0.758], ["O", 0.7826, 0.4503, 0.8677], ["Nd", 0.8364, 0.887, 0.6928], ["O", 0.2185, 0.3105, 0.4926], ["Ga", 0.8014, 0.778, 0.7862], ["O", 0.0225, 0.804, 0.7146], ["Ga", 0.5928, 0.562, 0.6412], ["O", 0.7888, 0.0225, 0.945], ["O", 0.091, 0.0983, 0.4668], ["O", 0.5184, 0.6337, 0.7355], ["O", 0.1515, 0.4159, 0.6453], ["O", 0.4992, 0.94, 0.4782], ["O", 0.4905, 0.3718, 0.8684], ["O", 0.1059, 0.9376, 0.5394], ["Ga", 0.3627, 0.9452, 0.5027], ["O", 0.3529, 0.2468, 0.8212], ["O", 0.1445, 0.149, 0.7638], ["O", 0.9206, 0.9169, 0.4684], ["O", 0.5217, 0.4262, 0.6477], ["O", 0.1833, 0.3575, 0.7599], ["O", 0.6131, 0.767, 0.5331], ["O", 0.9854, 0.6263, 0.8874], ["Nd", 0.3573, 0.7173, 0.9249], ["Ga", 0.8108, 0.0587, 0.8007], ["O", 0.6839, 0.5501, 0.5958], ["Nd", 0.5313, 0.8087, 0.5886], ["Nd", 0.2667, 0.39, 0.879], ["O", 0.3942, 0.7391, 0.8154], ["O", 0.1797, 0.8697, 0.9397], ["Ga", 0.6693, 0.6759, 0.9322], ["O", 0.7537, 0.7833, 0.9062], ["Ga", 0.5199, 0.6735, 0.7882], ["O", 0.0188, 0.0665, 0.9101], ["O", 0.7273, 0.217, 0.8887], ["O", 0.9823, 0.3094, 0.8136], ["O", 0.2341, 0.1988, 0.8948], ["O", 0.2824, 0.8132, 0.4894], ["O", 0.2081, 0.5351, 0.8277], ["Nd", 0.5389, 0.5639, 0.5264], ["O", 0.4116, 0.4545, 0.7744], ["O", 0.6004, 0.5891, 0.457], ["O", 0.5607, 0.372, 0.5441], ["O", 0.254, 0.6654, 0.6862], ["O", 0.7965, 0.6798, 0.8322], ["O", 0.9794, 0.3175, 0.7198], ["O", 0.381, 0.9197, 0.557], ["Ga", 0.8081, 0.5193, 0.6265], ["O", 0.0401, 0.3911, 0.5706], ["O", 0.8052, 0.4599, 0.7855], ["O", 0.6755, 0.0329, 0.8247], ["O", 0.3243, 0.0631, 0.9481], ["Ga", 0.4961, 0.4127, 0.8161], ["O", 0.0681, 0.6696, 0.9611], ["O", 0.6894, 0.0573, 0.6978], ["O", 0.4951, 0.9624, 0.6405], ["O", 0.5652, 0.0337, 0.9079], ["O", 0.6555, 0.084, 0.4522], ["Nd", 0.2022, 0.997, 0.8845], ["O", 0.4016, 0.484, 0.4828], ["Nd", 0.3266, 0.5178, 0.627], ["O", 0.961, 0.7839, 0.7969], ["O", 0.0242, 0.7206, 0.5225], ["O", 0.4526, 0.1985, 0.5956], ["Ga", 0.3507, 0.8951, 0.7961], ["O", 0.396, 0.8944, 0.8908], ["O", 0.2057, 0.7422, 0.8762], ["Ga", 0.7371, 0.3178, 0.7739], ["Ga", 0.9278, 0.9553, 0.9289], ["Ga", 0.1308, 0.0891, 0.5235], ["Ga", 0.283, 0.2335, 0.7744], ["O", 0.9644, 0.4925, 0.4798], ["Ga", 0.0878, 0.7502, 0.9137], ["Nd", 0.0013, 0.502, 0.8273], ["O", 0.9983, 0.1771, 0.6313], ["Nd", 0.6195, 0.3043, 0.6019], ["Nd", 0.8281, 0.2098, 0.6868], ["O", 0.3064, 0.4284, 0.5648], ["O", 0.7133, 0.356, 0.7212], ["Nd", 0.9975, 0.4761, 0.9399], ["Nd", 0.7074, 0.8866, 0.4935], ["O", 0.8012, 0.7069, 0.4817], ["O", 0.6246, 0.8356, 0.7051], ["O", 0.6091, 0.2237, 0.9615], ["O", 0.7937, 0.6878, 0.7408], ["O", 0.1486, 0.5953, 0.454], ["O", 0.5961, 0.3001, 0.7967], ["Nd", 0.3992, 0.8049, 0.685], ["O", 0.2046, 0.0879, 0.6653], ["O", 0.9748, 0.8475, 0.8918], ["O", 0.1713, 0.3697, 0.9476], ["O", 0.4021, 0.8938, 0.7453], ["O", 0.404, 0.6639, 0.567], ["Nd", 0.6487, 0.388, 0.9114], ["O", 0.9476, 0.5778, 0.6362], ["O", 0.3742, 0.216, 0.7309], ["O", 0.9595, 0.0515, 0.705], ["O", 0.8041, 0.3757, 0.644], ["Nd", 0.056, 0.9713, 0.7744], ["Ga", 0.7331, 0.5349, 0.8271], ["Nd", 0.1765, 0.4759, 0.5158], ["O", 0.2916, 0.0857, 0.5004], ["Ga", 0.245, 0.2198, 0.949], ["O", 0.5809, 0.553, 0.8177], ["O", 0.8039, 0.9294, 0.7653], ["O", 0.3295, 0.5269, 0.9281], ["Ga", 0.0559, 0.0515, 0.6615], ["O", 0.6273, 0.684, 0.9848], ["O", 0.6272, 0.7914, 0.7938], ["O", 0.8007, 0.1795, 0.7663]]}, "structure_after_r2scan": {"lattice_angstrom": [[11.782, 0.0, 0.0], [0.0, 11.782, 0.0], [0.0, 0.0, 33.969]], "sites_fractional": [["Ga", 0.9977, 0.009, 0.437], ["In", 0.2273, 0.198, 0.4493], ["Ga", 0.0311, 0.5121, 0.431], ["In", 0.2329, 0.7443, 0.4385], ["Ga", 0.5264, 0.0089, 0.4336], ["In", 0.7179, 0.2154, 0.4243], ["Ga", 0.4656, 0.5238, 0.4393], ["In", 0.7173, 0.6735, 0.4296], ["As", 0.1248, 0.3545, 0.3954], ["As", 0.3842, 0.1239, 0.3965], ["As", 0.1093, 0.8768, 0.3932], ["As", 0.3727, 0.6375, 0.3895], ["As", 0.5939, 0.3766, 0.3952], ["As", 0.8897, 0.1277, 0.3894], ["As", 0.6208, 0.8564, 0.3929], ["As", 0.8915, 0.6131, 0.3876], ["Ga", 0.004, 0.2552, 0.3471], ["In", 0.2503, 0.9979, 0.3495], ["Ga", 0.9997, 0.7533, 0.3471], ["In", 0.2447, 0.493, 0.3494], ["Ga", 0.4946, 0.248, 0.3481], ["In", 0.7494, 0.9929, 0.3487], ["Ga", 0.4991, 0.7497, 0.3467], ["In", 0.7426, 0.4882, 0.3477], ["As", 0.1151, 0.125, 0.3035], ["As", 0.385, 0.375, 0.3035], ["As", 0.1151, 0.625, 0.3035], ["As", 0.385, 0.875, 0.3035], ["As", 0.6151, 0.125, 0.3035], ["As", 0.885, 0.375, 0.3035], ["As", 0.6151, 0.625, 0.3035], ["As", 0.885, 0.875, 0.3035], ["Ga", 0.0, 0.0, 0.2601], ["In", 0.25, 0.25, 0.2601], ["Ga", 0.0, 0.5, 0.2601], ["In", 0.25, 0.75, 0.2601], ["Ga", 0.5, 0.0, 0.2601], ["In", 0.75, 0.25, 0.2601], ["Ga", 0.5, 0.5, 0.2601], ["In", 0.75, 0.75, 0.2601], ["As", 0.1151, 0.375, 0.2168], ["As", 0.385, 0.125, 0.2168], ["As", 0.1151, 0.875, 0.2168], ["As", 0.385, 0.625, 0.2168], ["As", 0.6151, 0.375, 0.2168], ["As", 0.885, 0.125, 0.2168], ["As", 0.6151, 0.875, 0.2168], ["As", 0.885, 0.625, 0.2168], ["Ga", 0.0, 0.25, 0.1734], ["In", 0.25, 0.0, 0.1734], ["Ga", 0.0, 0.75, 0.1734], ["In", 0.25, 0.5, 0.1734], ["Ga", 0.5, 0.25, 0.1734], ["In", 0.75, 0.0, 0.1734], ["Ga", 0.5, 0.75, 0.1734], ["In", 0.75, 0.5, 0.1734], ["As", 0.1151, 0.125, 0.1301], ["As", 0.385, 0.375, 0.1301], ["As", 0.1151, 0.625, 0.1301], ["As", 0.385, 0.875, 0.1301], ["As", 0.6151, 0.125, 0.1301], ["As", 0.885, 0.375, 0.1301], ["As", 0.6151, 0.625, 0.1301], ["As", 0.885, 0.875, 0.1301], ["Ga", 0.9991, 0.0032, 0.0871], ["In", 0.2513, 0.2494, 0.0824], ["Ga", 0.0043, 0.4972, 0.0848], ["In", 0.2557, 0.7426, 0.0852], ["Ga", 0.4936, 0.0105, 0.0878], ["In", 0.7469, 0.2544, 0.0841], ["Ga", 0.4953, 0.5023, 0.0851], ["In", 0.753, 0.7479, 0.0871], ["As", 0.1194, 0.3847, 0.0379], ["As", 0.3768, 0.1068, 0.0393], ["As", 0.1136, 0.871, 0.0453], ["As", 0.3814, 0.6197, 0.0359], ["As", 0.6041, 0.3786, 0.0392], ["As", 0.8935, 0.1321, 0.0423], ["As", 0.6237, 0.8919, 0.0482], ["As", 0.8836, 0.6243, 0.0399], ["Ga", 0.0092, 0.2456, 0.9936], ["In", 0.2034, 0.9871, 0.9894], ["Ga", 0.9978, 0.7598, 0.9991], ["In", 0.2777, 0.4599, 0.9822], ["Ga", 0.4887, 0.2398, 0.997], ["In", 0.7851, 0.9756, 0.0043], ["Ga", 0.5057, 0.7735, 0.0082], ["In", 0.7074, 0.5447, 0.0012], ["O", 0.4756, 0.6825, 0.6426], ["O", 0.9239, 0.0747, 0.8196], ["Ga", 0.0446, 0.2484, 0.5838], ["O", 0.1758, 0.7367, 0.7788], ["O", 0.3665, 0.3042, 0.9701], ["Ga", 0.4292, 0.9718, 0.9331], ["Nd", 0.2274, 0.5573, 0.7451], ["Ga", 0.6668, 0.1137, 0.9245], ["O", 0.7041, 0.5964, 0.6732], ["O", 0.5006, 0.7017, 0.9024], ["Nd", 0.0941, 0.7657, 0.6541], ["Ga", 0.6457, 0.6926, 0.7138], ["Ga", 0.6249, 0.0202, 0.6489], ["Ga", 0.9711, 0.885, 0.5187], ["Ga", 0.9297, 0.6447, 0.4944], ["O", 0.4395, 0.9886, 0.8146], ["O", 0.7072, 0.5374, 0.9387], ["Nd", 0.8526, 0.5029, 0.7164], ["O", 0.2498, 0.8565, 0.6282], ["O", 0.1884, 0.1789, 0.5713], ["Ga", 0.8517, 0.7258, 0.8745], ["O", 0.7345, 0.9156, 0.6333], ["Nd", 0.9211, 0.2265, 0.8697], ["O", 0.1288, 0.15, 0.9788], ["Nd", 0.571, 0.9654, 0.7544], ["O", 0.0436, 0.3918, 0.8782], ["Nd", 0.8602, 0.0361, 0.5947], ["Ga", 0.2261, 0.6878, 0.828], ["O", 0.9826, 0.9358, 0.6393], ["O", 0.9186, 0.3102, 0.9556], ["Ga", 0.0504, 0.503, 0.6105], ["O", 0.424, 0.8568, 0.9709], ["O", 0.1935, 0.9558, 0.8143], ["O", 0.139, 0.6342, 0.6006], ["Nd", 0.1845, 0.2982, 0.6896], ["O", 0.8348, 0.9165, 0.544], ["Nd", 0.3113, 0.0573, 0.6123], ["Nd", 0.4807, 0.4007, 0.719], ["Ga", 0.0247, 0.286, 0.7629], ["O", 0.0124, 0.5739, 0.7535], ["O", 0.3111, 0.456, 0.6939], ["Nd", 0.3656, 0.2817, 0.5413], ["O", 0.9775, 0.15, 0.548], ["Nd", 0.5415, 0.8503, 0.8571], ["O", 0.7004, 0.1429, 0.6226], ["O", 0.9156, 0.8797, 0.9759], ["Nd", 0.2175, 0.7827, 0.5582], ["Nd", 0.5041, 0.159, 0.8417], ["Ga", 0.0252, 0.7289, 0.7594], ["O", 0.7825, 0.4334, 0.8638], ["Nd", 0.8233, 0.8994, 0.6947], ["O", 0.2111, 0.3132, 0.4943], ["Ga", 0.7843, 0.7791, 0.7854], ["O", 0.0126, 0.8234, 0.7163], ["Ga", 0.5786, 0.5698, 0.6406], ["O", 0.7752, 0.0195, 0.9438], ["O", 0.0863, 0.1023, 0.4682], ["O", 0.5267, 0.615, 0.7348], ["O", 0.1452, 0.424, 0.6424], ["O", 0.495, 0.944, 0.4813], ["O", 0.48, 0.363, 0.87], ["O", 0.1001, 0.9467, 0.5408], ["Ga", 0.3551, 0.9526, 0.5044], ["O", 0.3427, 0.2833, 0.8175], ["O", 0.1304, 0.1635, 0.763], ["O", 0.9142, 0.9211, 0.4697], ["O", 0.5029, 0.4362, 0.6481], ["O", 0.1625, 0.374, 0.7563], ["O", 0.6031, 0.7661, 0.5357], ["O", 0.9668, 0.6246, 0.8868], ["Nd", 0.3222, 0.7282, 0.9271], ["Ga", 0.7868, 0.0686, 0.7952], ["O", 0.6662, 0.55, 0.5952], ["Nd", 0.5054, 0.8144, 0.5879], ["Nd", 0.2489, 0.3927, 0.8779], ["O", 0.3806, 0.7415, 0.8151], ["O", 0.1554, 0.8773, 0.9378], ["Ga", 0.6341, 0.6765, 0.9276], ["O", 0.7155, 0.7706, 0.8944], ["Ga", 0.4978, 0.6478, 0.788], ["O", 0.002, 0.0729, 0.9039], ["O", 0.7171, 0.2055, 0.8843], ["O", 0.9664, 0.3178, 0.81], ["O", 0.2404, 0.1962, 0.8913], ["O", 0.2745, 0.8206, 0.4912], ["O", 0.1871, 0.5371, 0.8282], ["Nd", 0.5206, 0.5675, 0.5292], ["O", 0.3977, 0.5018, 0.7796], ["O", 0.5937, 0.5891, 0.4609], ["O", 0.5412, 0.3762, 0.5461], ["O", 0.2379, 0.6844, 0.6887], ["O", 0.8049, 0.6609, 0.8263], ["O", 0.961, 0.3302, 0.7157], ["O", 0.364, 0.9282, 0.5589], ["Ga", 0.7925, 0.5203, 0.626], ["O", 0.0311, 0.4021, 0.5697], ["O", 0.7848, 0.4618, 0.781], ["O", 0.6471, 0.0474, 0.8165], ["O", 0.3136, 0.0642, 0.9481], ["Ga", 0.4684, 0.4097, 0.8173], ["O", 0.0585, 0.6699, 0.9593], ["O", 0.6711, 0.0605, 0.6996], ["O", 0.4794, 0.9654, 0.64], ["O", 0.5486, 0.0284, 0.903], ["O", 0.6573, 0.0773, 0.4529], ["Nd", 0.1881, 0.0021, 0.8831], ["O", 0.3852, 0.4989, 0.4842], ["Nd", 0.3101, 0.5356, 0.6275], ["O", 0.9423, 0.8066, 0.7964], ["O", 0.0204, 0.7324, 0.524], ["O", 0.4356, 0.2029, 0.5988], ["Ga", 0.3246, 0.8967, 0.7935], ["O", 0.3674, 0.8981, 0.8899], ["O", 0.1861, 0.7471, 0.8758], ["Ga", 0.7111, 0.3234, 0.7697], ["Ga", 0.9185, 0.9628, 0.9271], ["Ga", 0.1205, 0.099, 0.5254], ["Ga", 0.2643, 0.2539, 0.7724], ["O", 0.9628, 0.5007, 0.4816], ["Ga", 0.0639, 0.751, 0.9113], ["Nd", 0.9852, 0.5054, 0.8262], ["O", 0.9755, 0.1857, 0.6309], ["Nd", 0.6003, 0.3119, 0.6046], ["Nd", 0.8059, 0.2174, 0.6864], ["O", 0.2937, 0.443, 0.5661], ["O", 0.6896, 0.363, 0.7173], ["Nd", 0.0018, 0.4731, 0.9361], ["Nd", 0.7018, 0.8832, 0.4969], ["O", 0.7982, 0.7126, 0.4828], ["O", 0.6032, 0.8358, 0.7036], ["O", 0.5965, 0.2205, 0.9565], ["O", 0.7895, 0.7017, 0.7367], ["O", 0.1433, 0.6008, 0.455], ["O", 0.5701, 0.306, 0.7932], ["Nd", 0.3862, 0.8158, 0.6824], ["O", 0.1883, 0.1086, 0.6645], ["O", 0.9461, 0.8443, 0.892], ["O", 0.165, 0.3632, 0.9447], ["O", 0.3818, 0.895, 0.7435], ["O", 0.3847, 0.6725, 0.5671], ["Nd", 0.6414, 0.3761, 0.9073], ["O", 0.9325, 0.5751, 0.6387], ["O", 0.3571, 0.2489, 0.7292], ["O", 0.942, 0.0646, 0.7063], ["O", 0.7804, 0.375, 0.6416], ["Nd", 0.0355, 0.9874, 0.7734], ["Ga", 0.7219, 0.5256, 0.8261], ["Nd", 0.1705, 0.4801, 0.515], ["O", 0.2886, 0.0955, 0.5023], ["Ga", 0.2418, 0.2171, 0.9463], ["O", 0.5689, 0.547, 0.8239], ["O", 0.7793, 0.9332, 0.7638], ["O", 0.2959, 0.5368, 0.9264], ["Ga", 0.0396, 0.0677, 0.6627], ["O", 0.621, 0.6966, 0.9819], ["O", 0.612, 0.7806, 0.7938], ["O", 0.7866, 0.1918, 0.7618]]}, "definitions": "The barrier for holes is the channel's valence edge less the insulator's, and that for electrons is the insulator's conduction edge less the channel's. By our own rule, the glass's valence edge passes over one filled level for every 20 anions, which in oxides usually puts it 0.2 to 0.7 eV under the highest, and with nitrogen can put it further. Its conduction edge passes over up to as many empty levels that are spread over fewer than ten atoms.", "run_times": ["r²SCAN and HSE06 on the channel's crystal in our DFT code (8 atoms): 279 s on 16 vCPUs (AMD EPYC).", "melt, quench and vibrations of the glass with PET-MAD, 6 runs (105 atoms): 993 to 2,172 s each on 4 vCPUs (AMD EPYC, Intel Xeon).", "r²SCAN relaxation of the glass in our DFT code, 6 runs (105 atoms): 308 to 794 s each on 16 vCPUs (AMD EPYC, Intel Xeon).", "levels of the glass in our DFT code, once with HSE06 and twice with dielectric-dependent PBE0, 6 runs (105 atoms): 303 to 572 s each on 16 vCPUs (AMD EPYC, Intel Xeon).", "melt and quench of the insulator on the channel with PET-MAD, 10 runs (245 atoms): 1,145 to 1,378 s each on 16 vCPUs (AMD EPYC).", "r²SCAN relaxation of the stack in our DFT code, 10 runs (245 atoms): 418 to 848 s each on 16 vCPUs (AMD EPYC, Intel Xeon)."]}